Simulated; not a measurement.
{"formula": "Ag2Mo3Te3O16", "space_group": "C2", "property": "Pockels effect", "method": {"name": "r²SCAN perturbation theory for χ⁽²⁾, the Raman tensors, the Born charges and the vibrations at Γ, in a clamped cell at 0 K and at low optical frequency", "program": "The DFT code, with our own scripts for combining those by Veithen, Gonze and Ghosez's formula", "known_error": "In our tests of χ⁽²⁾, from which the electrons' part follows, on 17 crystals with gaps over 1.5 eV in r²SCAN, a main entry was typically 15% from the one measured with infrared light and at worst 3 times it, in NaNO₂, and small entries were far rougher."}, "notes": ["The electrons' response keeps r²SCAN's own gap, which is about 2.3 eV on its k-mesh, though a mesh can miss the band edges. The electrons' part of r doesn't rest on the vibrations, and is given for its own best directions.", "Here x lies along a, and z is normal to a and b.", "The values leave out spin–orbit coupling.", "The remaining notes are on the crystal's structure and ground state.", "r²SCAN puts Cu's and Ag's filled d levels too high, so such a compound's gap is typically 0.8 to 1.5 eV too narrow, and can close."], "structure": {"cell": {"a": 10.342, "b": 11.291, "c": 7.426, "beta": 127.8}, "sites": [["Ag", "2a", 0, 0, 0], ["Ag", "2b", 0, 0.4382, 0.5], ["Mo", "2a", 0, 0.5311, 0], ["Mo", "4c", 0.2258, 0.6935, 0.4706], ["Te", "2b", 0, 0.942, 0.5], ["Te", "4c", 0.2256, 0.7764, 1.0007], ["O", "4c", 0.0297, 0.6843, 0.8385], ["O", "4c", 0.0547, 0.4366, 0.8721], ["O", "4c", 0.0649, 0.2036, 0.3521], ["O", "4c", 0.1077, 0.9186, 0.8387], ["O", "4c", 0.161, 0.8304, 0.5577], ["O", "4c", 0.1973, 0.5911, 0.6166], ["O", "4c", 0.2141, 0.5794, 0.2598], ["O", "4c", 0.2323, 0.8232, 0.246]], "relaxed_in": "r²SCAN", "starting_structure": "a measured one from the Crystallography Open Database"}, "values": {"largest_r_pm_per_V": null, "largest_n3r_pm_per_V": null, "largest_n3r_over_the_permittivity_along_the_field_pm_per_V": null, "largest_electrons_part_pm_per_V": 1.59, "refractive_indices_for_light_polarised": {"along b": 2.136, "at θ = 50° from z and φ = 0° from x": 2.176, "at θ = 40° from z and φ = 180° from x": 2.262}}, "ground_state": {"method": "r²SCAN", "program": "dft", "energy_above_hull_meV_per_atom": 8, "magnetic_order": "none"}, "notes_on_the_results": {"notes": ["No r is given. A vibration at Γ is imaginary, at 28i cm⁻¹, so in r²SCAN the crystal would distort, unless zero-point motion or heat holds it. The ions' response is given only at a minimum. That vibration's kinetic energy is 76% Ag and 14% O. Moving the atoms along the vibration at 28i cm⁻¹ would lower the space group to P1."]}, "run_times": {"this_property": ["r²SCAN DFPT Raman tensors and χ⁽²⁾ with their ground state (24 atoms, 3×3×3 k-mesh, further k-points of its own for the field's response): 5.8 min on 16 vCPUs (Intel Xeon).", "r²SCAN DFPT Γ-point phonons, permittivity and Born charges with their ground state (24 atoms, 48 k-points, further k-points of its own for the field's response): 2.0 min on 16 vCPUs (AMD EPYC).", "r²SCAN DFPT Γ-point phonons with their ground state (24 atoms, 168 k-points): 5.2 min on 16 vCPUs (AMD EPYC).", "Together these used 3.5 vCPU-hours."]}}